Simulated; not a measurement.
{"formula": "Ag6Zn2Al", "space_group": "C2/c", "property": "electric field gradients and quadrupole couplings", "method": {"name": "r²SCAN", "program": "dft", "known_error": "In our tests on 74 crystals, 83 quadrupole couplings of various elements lay typically 10% from the measured ones, and within 25% four times in five, though small ones can be far off."}, "notes": ["The gradients are for atoms at rest. Vzz is the tensor's principal value of largest size. A coupling is the size of eQVzz/h, for the isotope's tabulated quadrupole moment Q (Stone, IAEA, INDC(NDS)-0833, 2021). A site's number counts its element's sites in the structure's order."], "caution": "Some of these results are doubtful; see the notes after them.", "structure": {"cell": {"a": 13.071, "b": 9.444, "c": 4.815, "beta": 97.39}, "sites": [["Ag", "8f", 0.0579, 0.1239, 0.0211], ["Ag", "8f", 0.1097, 0.3761, 0.3061], ["Ag", "8f", 0.2238, 0.3732, 0.8488], ["Zn", "8f", 0.1663, 0.1239, 0.5834], ["Al", "4e", 0, 0.6268, 0.25]], "relaxed_in": "r²SCAN", "starting_structure": "a calculated one from the Alexandria database"}, "values": {"sites": {"Ag1": {"Vzz_1e21_V_per_m2": -3.21, "asymmetry": 0.35}, "Ag2": {"Vzz_1e21_V_per_m2": -3.21, "asymmetry": 0.25}, "Ag3": {"Vzz_1e21_V_per_m2": -3.26, "asymmetry": 0.44}, "Zn": {"Vzz_1e21_V_per_m2": 0.94, "asymmetry": 0.56, "isotope": "67Zn", "quadrupole_coupling_size_MHz": 2.78, "highest_NQR_line_MHz": 0.791}, "Al": {"Vzz_1e21_V_per_m2": 0.22, "asymmetry": 0.77, "Vzz_axis": "along b", "isotope": "27Al", "quadrupole_coupling_size_MHz": 0.768, "highest_NQR_line_MHz": 0.211}}}, "ground_state": {"method": "r²SCAN", "program": "dft", "energy_above_hull_meV_per_atom": 53, "magnetic_order": "none"}, "notes_on_the_results": {"notes": ["At Al, a coarser mesh of k-points changes the gradient by 17%.", "By Löwdin's projections, Al's p orbital along the axis of Vzz holds 0.92 electrons, and the two across it 0.96 each on average. These counts move charge from anions to cations, so they compare only between sites with like neighbours, and to about 0.03 electron. In our tests an imbalance of under 0.2 electron followed the gradient poorly.", "At Ag1, Ag2, Ag3 and Zn, a coarser mesh of k-points may change the gradient by up to a quarter, or by 0.04 × 10²¹ V/m² where it is small."]}, "run_times": {"this_property": ["r²SCAN single point with electric field gradients, 2 runs (18 atoms): 23 s (288 k-points) and 44 s (686 k-points) on 16 vCPUs (Intel Xeon).", "r²SCAN single point (18 atoms, 324 k-points): 46 s on 16 vCPUs (Intel Xeon).", "Together these used 30 vCPU-minutes."]}}